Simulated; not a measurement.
{"material": "amorphous Sb₁₆Si₁₆Se₆₈", "family": "infrared chalcogenide glasses", "design": {"base": "Se", "second": "Sb", "second_percent": 16, "third": "Si", "third_percent": 16, "fourth": null, "fourth_percent": 0}, "nominal_atomic_percent": {"Sb": 16.0, "Se": 68.0, "Si": 16.0}, "method": "One cell of this glass, which learned potentials quenched from the melt and DFT then relaxed. One cell's values scatter about the glass's. The melts were cooled under a load, which was chosen to bring six trial glasses near their measured densities. So fast a quench leaves more disorder than a real glass has, and the composition may really crystallise or unmix. VASP then calculated the cells in r²SCAN+rVV10 at one k-point, without spin. A cell counts as relaxed if no force is over 0.15 eV/Å. A learned potential proposes how the ions follow a strain or a field, and directions in which it slides are pinned. That can leave one cell's modulus a fifth too high. The moduli are Voigt's averages, an upper bound. Neighbours are counted within 0.4 Å of the sum of their covalent radii but not across four-membered rings, and their means are over the atoms. The mean bond length averages each kind of bond's median. The formation energy is from the elements' crystals and molecules, whose runs had their own cutoff and k-meshes, with no correction. The electrons' responses are plain r²SCAN's. The spectrum is of independent electrons on a finer mesh, with the empty bands raised by HSE06's shift. Tauc's line is fitted where α is 100,000 to 400,000 per cm. The index is at 1550 nm, from that spectrum alone. The index leaves out the defects' absorption, below the Tauc gap or under 0.25 eV in r²SCAN. A nearly gapless cell's index can be a fifth from the others'.", "check_against_measurements": {"summary": "Against measurements on chalcogenide films and glasses, this method's mean error, and its root-mean-square error in a change, were: density 3% low and 4% (32 cases, and 1 with no value); Young's modulus 14% low and 20% (32 cases); index 7% high and 11% (18 cases); dielectric constant κ 4% high and 24% (8 cases, and 2 with no value); Tauc gap 22% low and 29% (27 cases). Over amorphous materials of all sorts, they were 1% high and 2% for 50 bond lengths, and 1% high and 13% for 53 coordination numbers. Between like materials the Tauc gap did no better than predicting no change. There were too few cases to judge dielectric constant κ. No formation energy or thermal conductivity was compared.", "properties": {"density": {"bar": "met", "least_change_taken_as_resolved": "10%"}, "Young's modulus": {"bar": "missed, with an error in a change of 20%, against a bar of 13% and 44% for predicting no change", "least_change_taken_as_resolved": "22%"}, "refractive index": {"bar": "missed, with an error in a change of 11%, against a bar of 3.5% and 22% for predicting no change", "least_change_taken_as_resolved": "13%"}, "mean bond length": {"bar": "missed, with an error in a change of 2.7% among films, against a bar of 2% and 22% for predicting no change", "least_change_taken_as_resolved": "4%"}, "mean coordination number": {"bar": "missed, with an error in a change of 13% (15% among films), against a bar of 10% and 69% for predicting no change", "least_change_taken_as_resolved": "17%"}}, "failed": {"Tauc gap, between like materials": "an error in a change of 29%, against a bar of 9% and 24% for predicting no change"}}, "atoms_in_the_cell": {"Sb": 16, "Se": 68, "Si": 16}, "density_g_per_cm3": 4.25, "mean_coordination": 2.5, "mean_bond_length_angstrom": 2.433, "formation_energy_ev_per_atom": -0.269, "failures": ["It gave no elastic constants. They came out unstable, which this method's noise can cause."], "structure_from_the_learned_potential": {"cubic_cell_side_angstrom": 14.38, "positions_angstrom": {"Sb": [[14.256, 14.365, 5.236], [5.406, 3.095, 0.815], [7.686, 6.294, 0.511], [0.29, 12.414, 0.858], [7.285, 11.825, 10.901], [2.176, 9.074, 1.972], [3.723, 14.122, 6.189], [11.073, 5.371, 7.397], [12.446, 0.442, 8.912], [0.984, 3.814, 12.331], [12.216, 7.353, 3.939], [10.479, 9.064, 1.287], [0.664, 9.744, 8.567], [11.495, 0.381, 1.473], [2.039, 4.163, 6.873], [5.15, 7.034, 5.167]], "Se": [[3.818, 7.447, 10.768], [10.258, 3.604, 11.42], [4.727, 5.465, 1.888], [13.008, 12.886, 3.727], [9.541, 1.58, 4.461], [4.443, 3.338, 12.822], [1.409, 7.295, 7.812], [11.332, 10.688, 10.962], [7.027, 5.149, 10.671], [4.334, 13.258, 8.675], [11.136, 2.961, 1.005], [2.466, 4.181, 10.182], [2.214, 6.584, 13.972], [7.578, 3.81, 14.036], [4.852, 11.086, 11.604], [7.251, 5.676, 4.368], [12.976, 10.792, 13.996], [13.816, 0.379, 0.28], [8.008, 1.874, 2.709], [1.442, 3.575, 1.619], [12.241, 9.778, 3.084], [1.814, 12.458, 13.084], [1.626, 12.68, 6.387], [10.192, 7.821, 5.573], [13.488, 5.779, 11.157], [1.733, 10.616, 4.016], [4.928, 5.939, 7.608], [0.03, 7.534, 14.135], [6.863, 8.873, 5.877], [11.127, 0.303, 6.674], [5.79, 7.33, 13.406], [6.914, 0.08, 11.141], [0.067, 3.792, 5.173], [9.362, 12.348, 2.003], [13.47, 2.129, 11.766], [2.7, 1.725, 12.995], [5.926, 1.164, 3.65], [8.288, 11.182, 13.213], [10.375, 6.789, 9.489], [12.635, 9.043, 7.748], [7.534, 14.301, 7.243], [1.872, 1.641, 7.746], [12.296, 3.497, 2.959], [10.515, 3.705, 4.526], [9.676, 11.345, 7.705], [9.307, 7.099, 12.956], [1.855, 0.756, 3.625], [3.624, 3.795, 4.839], [7.319, 8.737, 10.119], [4.722, 9.317, 2.513], [5.144, 11.892, 5.315], [1.628, 6.902, 3.303], [13.36, 12.374, 8.379], [6.566, 14.188, 0.206], [0.282, 12.781, 11.289], [8.184, 8.923, 2.516], [5.42, 2.447, 8.735], [7.353, 12.159, 3.426], [8.995, 3.902, 7.837], [12.886, 3.686, 8.486], [3.121, 0.43, 10.972], [11.047, 6.528, 1.786], [0.434, 9.138, 11.101], [3.871, 12.848, 1.992], [4.269, 9.675, 8.136], [10.166, 14.318, 10.082], [10.242, 0.025, 13.535], [12.846, 5.941, 13.487]], "Si": [[9.14, 4.92, 9.876], [2.471, 5.604, 1.649], [3.266, 2.157, 9.487], [3.56, 7.526, 8.485], [6.119, 0.265, 9.036], [7.347, 7.137, 11.782], [1.731, 2.989, 3.841], [8.608, 13.107, 14.376], [3.889, 11.18, 3.577], [5.985, 13.64, 2.352], [5.065, 9.29, 10.262], [12.383, 3.801, 10.683], [9.591, 13.643, 8.004], [11.685, 10.888, 8.712], [8.227, 7.737, 4.465], [13.48, 10.878, 11.762]]}}, "structure_relaxed_by_dft": {"cubic_cell_side_angstrom": 14.478, "positions_angstrom": {"Sb": [[14.384, 14.331, 5.146], [5.299, 3.111, 0.711], [7.615, 6.351, 0.591], [0.404, 12.673, 0.953], [7.268, 11.861, 10.989], [2.267, 9.14, 1.9], [3.759, 14.179, 6.181], [11.055, 5.41, 7.421], [12.6, 0.438, 8.815], [0.922, 3.81, 12.287], [12.254, 7.237, 3.92], [10.623, 9.113, 1.331], [0.675, 9.792, 8.797], [11.588, 0.504, 1.402], [1.881, 4.128, 6.91], [5.192, 7.208, 5.257]], "Se": [[3.804, 7.474, 10.826], [10.286, 3.677, 11.497], [4.709, 5.392, 1.945], [13.15, 12.894, 3.552], [9.529, 1.69, 4.564], [4.27, 3.601, 12.862], [1.4, 7.386, 7.903], [11.521, 10.908, 11.193], [7.043, 5.156, 10.794], [4.375, 13.365, 8.714], [11.191, 3.076, 0.938], [2.48, 4.17, 10.16], [2.136, 6.544, 14.062], [7.618, 3.824, 14.335], [4.824, 11.105, 11.705], [7.243, 5.822, 4.384], [13.228, 10.959, 14.234], [13.937, 0.496, 0.276], [8.011, 2.058, 2.769], [1.381, 3.584, 1.665], [12.417, 9.685, 3.144], [1.916, 12.687, 13.218], [1.685, 12.7, 6.378], [10.292, 7.87, 5.612], [13.527, 5.809, 11.224], [1.836, 10.703, 3.945], [4.897, 5.986, 7.619], [14.446, 7.507, 14.301], [6.973, 8.984, 5.979], [11.218, 0.129, 6.617], [5.712, 7.249, 13.488], [7.006, 0.034, 11.165], [14.43, 3.584, 5.216], [9.486, 12.446, 2.006], [13.478, 2.124, 11.748], [2.73, 1.777, 13.014], [5.942, 1.241, 3.598], [8.314, 11.247, 13.29], [10.367, 6.824, 9.521], [12.727, 9.077, 8.011], [7.63, 14.283, 7.304], [1.903, 1.596, 7.774], [12.294, 3.56, 2.937], [10.503, 3.802, 4.516], [9.759, 11.386, 7.994], [9.265, 7.153, 13.133], [1.91, 0.715, 3.626], [3.519, 3.855, 4.89], [7.333, 8.758, 10.256], [4.83, 9.426, 2.444], [5.224, 12.003, 5.288], [1.733, 6.994, 3.302], [13.49, 12.434, 8.426], [6.753, 14.348, 0.205], [0.391, 12.904, 11.418], [8.326, 9.054, 2.592], [5.492, 2.426, 8.738], [7.482, 12.302, 3.428], [8.987, 3.922, 7.908], [12.905, 3.745, 8.514], [3.242, 0.446, 11.045], [11.042, 6.532, 1.76], [0.48, 9.204, 11.343], [4.002, 12.968, 1.93], [4.316, 9.726, 8.218], [10.355, 0.063, 10.089], [10.423, 14.347, 13.585], [12.916, 5.914, 13.591]], "Si": [[9.137, 4.956, 9.938], [2.449, 5.6, 1.668], [3.323, 2.137, 9.499], [3.563, 7.58, 8.539], [6.191, 0.24, 9.055], [7.338, 7.139, 11.92], [1.684, 2.961, 3.869], [8.721, 13.153, 14.461], [3.999, 11.292, 3.516], [6.111, 13.781, 2.33], [5.075, 9.315, 10.362], [12.402, 3.834, 10.713], [9.712, 13.706, 8.087], [11.829, 10.979, 8.929], [8.306, 7.852, 4.539], [13.692, 11.015, 11.979]]}}, "run_times": ["melt and quench on a learned NEP in LAMMPS, and an anneal on PET-MAD-S 1.6, 6 runs (100 atoms): 986 to 1,077 s each on 4 vCPUs (AMD EPYC).", "r²SCAN+rVV10 relaxation in VASP, 6 runs (100 atoms): 561 to 1,598 s each on 16 vCPUs (AMD EPYC, Intel Xeon).", "r²SCAN response to a field in VASP, with no result, 3 runs: 99 to 173 s each on 16 vCPUs (AMD EPYC).", "r²SCAN+rVV10 elastic constants in VASP, with no result, 2 runs: 878 to 1,092 s each on 16 vCPUs (AMD EPYC).", "HSE06 levels in VASP, 4 runs (100 atoms): 179 to 365 s each on 16 vCPUs (AMD EPYC).", "r²SCAN optical spectrum in VASP, 4 runs (100 atoms): 449 to 686 s each on 16 vCPUs (AMD EPYC).", "r²SCAN response to a field in VASP (100 atoms): 3,167 s on 16 vCPUs (AMD EPYC).", "r²SCAN+rVV10 force constants in VASP (100 atoms): 693 s on 16 vCPUs (AMD EPYC).", "r²SCAN+rVV10 elastic constants in VASP, 4 runs (100 atoms): 751 to 1,279 s each on 16 vCPUs (AMD EPYC)."]}